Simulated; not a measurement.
{"formula": "Ba2(C2HO4)2(C2O4)·2H2O", "space_group": "P2_1/c", "property": "electric field gradients and quadrupole couplings", "method": {"name": "r²SCAN+rVV10", "program": "dft", "known_error": "In our tests on 74 crystals, 83 quadrupole couplings of various elements lay typically 10% from the measured ones, and within 25% four times in five, though small ones can be far off."}, "notes": ["The gradients are for atoms at rest. Vzz is the tensor's principal value of largest size. A coupling is the size of eQVzz/h, for the isotope's tabulated quadrupole moment Q (Stone, IAEA, INDC(NDS)-0833, 2021). A site's number counts its element's sites in the structure's order.", "Our tests had no ²H. Where water or a CH₃, NH₃ or NH₄ group turns, a measured coupling is an average, and can be far smaller.", "The remaining notes are on the crystal's structure and ground state.", "The gap in r²SCAN+rVV10 is typically 20 to 30% too narrow, by our tests."], "caution": "Some of these results are doubtful; see the notes after them.", "structure": {"cell": {"a": 5.659, "b": 18.056, "c": 8.054, "beta": 126.64}, "sites": [["Ba", "4e", 0.1573, 0.0855, 0.3844], ["H", "4e", 0.1304, 0.6025, 0.8373], ["H", "4e", 0.2289, 0.5663, 0.7068], ["H", "4e", 0.3104, 0.7466, 0.8363], ["C", "4e", 0.1075, 0.2336, 0.667], ["C", "4e", 0.3687, 0.2299, 0.1829], ["C", "4e", 0.4833, 0.5158, 0.5828], ["O", "4e", 0.0705, 0.166, 0.6324], ["O", "4e", 0.0425, 0.7232, 0.3066], ["O", "4e", 0.2592, 0.5548, 0.5162], ["O", "4e", 0.2478, 0.5626, 0.8373], ["O", "4e", 0.3208, 0.0001, 0.7312], ["O", "4e", 0.433, 0.165, 0.2292], ["O", "4e", 0.5066, 0.2233, 0.6438]], "relaxed_in": "r²SCAN+rVV10", "starting_structure": "a calculated one from the Materials Project"}, "values": {"sites": {"Ba": {"Vzz_1e21_V_per_m2": 9.62, "asymmetry": 0.35, "isotope": "137Ba", "quadrupole_coupling_size_MHz": 54.9, "highest_NQR_line_MHz": 28.0}, "H1": {"Vzz_1e21_V_per_m2": 3.45, "asymmetry": 0.11, "isotope": "2H", "quadrupole_coupling_size_MHz": 0.238, "highest_NQR_line_MHz": 0.185}, "H2": {"Vzz_1e21_V_per_m2": 2.9, "asymmetry": 0.14, "isotope": "2H", "quadrupole_coupling_size_MHz": 0.201, "highest_NQR_line_MHz": 0.157}, "H3": {"Vzz_1e21_V_per_m2": 1.68, "asymmetry": 0.16, "isotope": "2H", "quadrupole_coupling_size_MHz": 0.116, "highest_NQR_line_MHz": 0.092}, "C1": {"Vzz_1e21_V_per_m2": 3.52, "asymmetry": 0.18}, "C2": {"Vzz_1e21_V_per_m2": 3.68, "asymmetry": 0.73}, "C3": {"Vzz_1e21_V_per_m2": 3.76, "asymmetry": 0.25}, "O1": {"Vzz_1e21_V_per_m2": -13.6, "asymmetry": 0.34, "Vzz_axis": "along a", "isotope": "17O", "quadrupole_coupling_size_MHz": 8.44, "highest_NQR_line_MHz": 2.48}, "O2": {"Vzz_1e21_V_per_m2": -11.4, "asymmetry": 0.73, "Vzz_axis": "at 86° to its shortest bond (to C)", "isotope": "17O", "quadrupole_coupling_size_MHz": 7.06, "highest_NQR_line_MHz": 1.95}, "O3": {"Vzz_1e21_V_per_m2": -12.3, "asymmetry": 0.52, "Vzz_axis": "at 89° to its shortest bond (to C)", "isotope": "17O", "quadrupole_coupling_size_MHz": 7.59, "highest_NQR_line_MHz": 2.17}, "O4": {"Vzz_1e21_V_per_m2": -12.3, "asymmetry": 0.85, "Vzz_axis": "at 90° to the line to its nearest atom, an H", "isotope": "17O", "quadrupole_coupling_size_MHz": 7.59, "highest_NQR_line_MHz": 2.06}, "O5": {"Vzz_1e21_V_per_m2": -13.0, "asymmetry": 0.47, "Vzz_axis": "at 90° to its shortest bond (to C)", "isotope": "17O", "quadrupole_coupling_size_MHz": 8.03, "highest_NQR_line_MHz": 2.32}, "O6": {"Vzz_1e21_V_per_m2": -14.7, "asymmetry": 0.01, "Vzz_axis": "at 88° to its shortest bond (to C)", "isotope": "17O", "quadrupole_coupling_size_MHz": 9.1, "highest_NQR_line_MHz": 2.73}, "O7": {"Vzz_1e21_V_per_m2": 11.9, "asymmetry": 0.11, "Vzz_axis": "at 47° to the line to its nearest atom, an H", "isotope": "17O", "quadrupole_coupling_size_MHz": 7.38, "highest_NQR_line_MHz": 2.21}}}, "ground_state": {"method": "r²SCAN+rVV10", "program": "dft", "energy_above_hull_meV_per_atom": 54, "magnetic_order": "none"}, "notes_on_the_results": {"notes": ["By Löwdin's projections, O1's p orbital along the axis of Vzz holds 1.81 electrons, and the two across it 1.49 each on average; O5's p orbital along the axis of Vzz holds 1.81 electrons, and the two across it 1.50 each on average; O6's p orbital along the axis of Vzz holds 1.81 electrons, and the two across it 1.46 each on average. These counts move charge from anions to cations, so they compare only between sites with like neighbours, and to about 0.03 electron. In our tests such counts followed large changes of a gradient, but not always those of about 10%.", "Where the asymmetry is near 1, Vzz's sign and axis say little."]}, "run_times": {"this_property": ["r²SCAN+rVV10 single point with electric field gradients (56 atoms, 72 k-points): 33 s on 16 vCPUs (AMD EPYC).", "r²SCAN+rVV10 single point (56 atoms, 72 k-points): 52 s on 16 vCPUs (AMD EPYC).", "Together these used 23 vCPU-minutes."]}}